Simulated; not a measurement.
{"formula": "Na2SnSiO4(CO3)", "space_group": "P2_1/m", "property": "electric field gradients and quadrupole couplings", "method": {"name": "r²SCAN", "program": "dft", "known_error": "In our tests on 74 crystals, 83 quadrupole couplings of various elements lay typically 10% from the measured ones, and within 25% four times in five, though small ones can be far off."}, "notes": ["The gradients are for atoms at rest. Vzz is the tensor's principal value of largest size. A coupling is the size of eQVzz/h, for the isotope's tabulated quadrupole moment Q (Stone, IAEA, INDC(NDS)-0833, 2021). A site's number counts its element's sites in the structure's order.", "Spin–orbit coupling is left out, which can move the gradients at and beside Sn. In our tests it moved some heavy elements' by next to nothing, and Bi's in Bi₂Se₃ by over half.", "The remaining notes are on the crystal's structure and ground state.", "The gap in r²SCAN is typically 20 to 30% too narrow, by our tests."], "caution": "Some of these results are doubtful; see the notes after them.", "values": {"sites": {"Na": {"Vzz_1e21_V_per_m2": 1.04, "asymmetry": 0.9, "Vzz_axis": "at 90° to its shortest bond (to O)", "isotope": "23Na", "quadrupole_coupling_size_MHz": 2.62, "highest_NQR_line_MHz": 1.48}, "Sn": {"Vzz_1e21_V_per_m2": -6.32, "asymmetry": 0.21}, "Si": {"Vzz_1e21_V_per_m2": -1.15, "asymmetry": 0.35}, "C": {"Vzz_1e21_V_per_m2": 2.94, "asymmetry": 0.46}, "O1": {"Vzz_1e21_V_per_m2": 11.8, "asymmetry": 0.35, "isotope": "17O", "quadrupole_coupling_size_MHz": 7.3, "highest_NQR_line_MHz": 2.14}, "O2": {"Vzz_1e21_V_per_m2": -13.4, "asymmetry": 0.72, "isotope": "17O", "quadrupole_coupling_size_MHz": 8.31, "highest_NQR_line_MHz": 2.3}, "O3": {"Vzz_1e21_V_per_m2": 8.01, "asymmetry": 0.77, "isotope": "17O", "quadrupole_coupling_size_MHz": 4.96, "highest_NQR_line_MHz": 1.36}, "O4": {"Vzz_1e21_V_per_m2": 12.2, "asymmetry": 0.07, "isotope": "17O", "quadrupole_coupling_size_MHz": 7.54, "highest_NQR_line_MHz": 2.26}, "O5": {"Vzz_1e21_V_per_m2": 7.59, "asymmetry": 0.66, "isotope": "17O", "quadrupole_coupling_size_MHz": 4.7, "highest_NQR_line_MHz": 1.31}, "O6": {"Vzz_1e21_V_per_m2": 8.41, "asymmetry": 0.39, "isotope": "17O", "quadrupole_coupling_size_MHz": 5.21, "highest_NQR_line_MHz": 1.52}}}, "structure": {"cell": {"a": 5.246, "b": 6.63, "c": 9.069, "beta": 91.2}, "sites": [["Na", "4f", 0.2392, 0.0081, 0.2757], ["Sn", "2e", 0.2068, 0.25, 0.8597], ["Si", "2e", 0.7121, 0.25, 0.0753], ["C", "2e", 0.2754, 0.25, 0.5776], ["O", "2e", 0.049, 0.25, 0.6336], ["O", "2e", 0.3188, 0.25, 0.4437], ["O", "2e", 0.3987, 0.25, 0.0549], ["O", "2e", 0.4617, 0.25, 0.6789], ["O", "2e", 0.8333, 0.25, 0.9109], ["O", "4f", 0.1957, 0.5527, 0.8332]], "relaxed_in": "r²SCAN", "starting_structure": "a calculated one from the Materials Project"}, "ground_state": {"method": "r²SCAN", "program": "dft", "energy_above_hull_meV_per_atom": 26, "magnetic_order": "none"}, "notes_on_the_results": {"notes": ["Where the asymmetry is near 1, Vzz's sign and axis say little."]}, "run_times": {"this_property": ["r²SCAN single point with electric field gradients (24 atoms, 120 k-points): 11 s on 16 vCPUs (AMD EPYC)."]}}